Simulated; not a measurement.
{"material": "amorphous Si₈₂Al₁₀P₈ oxide", "nominal_atomic_percent": {"Al": 3.34, "O": 66.56, "P": 2.68, "Si": 27.42}, "how_its_cells_were_made": "The learned potential PET-MAD-S 1.6 cooled 6 melts of about 100 atoms (starting temperature 4100 to 4500 K) at 91 to 99 K/ps, with its pressure corrected to DFT's, to 45% of their starting temperature, and then to 300 K in a few ps. VASP, in r²SCAN+rVV10 without spin, then relaxed each glass's atoms and volume at 0 K. Springs kept the hot anions from pairing. So fast a quench leaves more disorder than a real glass has, and the composition may really crystallise or unmix.", "cell": "Number 3 of 6. One cell's values scatter about the glass's.", "atoms_in_the_cell": {"Al": 3, "O": 66, "P": 3, "Si": 27}, "structure": {"method": "A learned potential's quench, last relaxed in r²SCAN+rVV10 by our DFT code.", "cubic_cell_side_angstrom": 11.28, "positions_angstrom": {"Al": [[0.68, 7.44, 0.24], [5.57, 3.69, 9.05], [3.56, 5.36, 4.32]], "O": [[8.18, 6.34, 1.99], [6.74, 4.12, 3.08], [2.59, 6.27, 3.24], [9.83, 7.13, 3.86], [3.99, 1.66, 5.9], [9.04, 0.97, 8.71], [10.53, 5.53, 8.69], [10.22, 4.78, 2.74], [1.56, 8.72, 3.7], [4.51, 4.86, 8.27], [6.27, 2.44, 4.96], [5.19, 6.56, 4.19], [6.82, 4.45, 0.61], [4.89, 10.58, 6.81], [9.34, 7.68, 6.51], [1.96, 7.98, 1.22], [10.89, 2.2, 3.22], [6.88, 5.06, 9.17], [3.38, 5.55, 5.99], [6.88, 6.88, 10.93], [9.54, 10.24, 10.74], [2.94, 10.71, 4.98], [1.61, 4.48, 8.71], [1.29, 6.44, 10.27], [6.94, 4.9, 5.54], [2.37, 0.27, 7.39], [8.89, 5.66, 10.6], [8.65, 2.84, 1.88], [7.91, 10.26, 1.3], [10.21, 1.33, 11.1], [6.5, 8.7, 2.65], [6.63, 11.16, 8.73], [8.14, 7.2, 8.81], [4.48, 1.25, 3.38], [8.81, 3.37, 4.46], [0.26, 2.25, 9.03], [3.96, 8.44, 2.81], [2.73, 0.44, 9.92], [9.21, 3.31, 9.56], [6.78, 2.46, 8.81], [7.22, 9.08, 7.36], [2.22, 9.33, 8.72], [5.66, 6.72, 6.8], [10.66, 6.95, 1.29], [3.74, 1.23, 0.84], [9.97, 0.09, 1.96], [0.25, 10.85, 9.18], [5.47, 10.78, 1.69], [3.47, 7.47, 7.67], [6.15, 2.04, 1.52], [8.9, 9.48, 4.69], [7.41, 7.41, 4.85], [5.52, 6.5, 1.71], [4.51, 2.61, 9.95], [7.36, 11.27, 6.11], [7.02, 10.94, 3.58], [0.97, 7.06, 7.7], [11.24, 4.18, 10.81], [0.03, 8.64, 10.35], [4.07, 3.73, 4.09], [9.73, 9.29, 8.49], [1.45, 9.09, 6.23], [7.76, 0.88, 10.95], [0.41, 10.97, 4.18], [9.3, 0.68, 4.45], [2.12, 2.81, 10.86]], "P": [[7.64, 6.16, 9.8], [6.77, 10.18, 2.25], [10.56, 9.75, 9.72]], "Si": [[9.98, 4.65, 9.92], [6.34, 6.38, 5.41], [1.08, 3.43, 9.84], [0.85, 5.93, 8.84], [2.06, 8.24, 7.51], [8.6, 8.35, 7.77], [2.44, 7.79, 2.71], [9.7, 3.3, 3.08], [1.54, 9.9, 4.78], [7.23, 3.66, 4.56], [10.05, 1.9, 9.59], [9.12, 0.23, 0.48], [5.28, 7.59, 2.85], [10.55, 0.59, 3.4], [6.91, 6.01, 1.07], [8.94, 7.89, 4.94], [9.78, 6.32, 2.42], [4.66, 2.34, 4.58], [1.92, 10.91, 8.81], [3.57, 0.15, 6.29], [3.35, 1.79, 10.64], [6.46, 10.54, 7.27], [4.21, 6.06, 7.26], [8.16, 10.91, 4.78], [7.1, 3.3, 1.72], [7.5, 1.13, 9.33], [4.92, 1.07, 1.86]]}}, "density": {"method": "The volume that VASP's r²SCAN+rVV10 gave after the learned potential's quench.", "known_error": "It was 4% from the measured density (root mean square) in 45 oxide glasses and dense films.", "g_per_cm3": 2.3}, "thermal_conductivity": {"method": "Calculated by the harmonic theory of Allen and Feldman, in r²SCAN+rVV10 without spin, by our plane-wave PAW DFT code. That relaxed the cell's atoms again at its volume, to 0.003 eV/Å, and found its force constants by perturbation theory, at 500 eV and Γ. They were interpolated to 4×4×4 wavevectors, with the long-ranged forces of the Born charges. A mode's diffusivity sums its couplings to the others by the heat flux, and we gave that sum's delta function a Gaussian's standard deviation of 1.6 meV, which is four spacings of the lower half of the modes. The modes have Bose–Einstein statistics, and the structure is frozen at every temperature. Anharmonicity, the long free paths of sound waves, any electrons' heat and a film's interfaces are left out.", "known_error": "It usually reads low, and it failed its check on films. For about 55 bulk oxide glasses at room temperature, it gave a median 0.8 of the measured value, and 0.65 to 1.1 for eight in ten. About a quarter of those were measured as diffusivities, which we multiplied by our own heat capacities. For 19 oxide and nitride films the median was 0.8 too, but that range was 0.5 to 1.6, and it predicted the changes between one laboratory's films no better than assuming none. In–Zn and In–Ga–Zn oxides read 0.45 to 0.75, and no oxide of Hf or Zr could be checked. Other temperatures are nearly unchecked, and the cold values can be much lower still, as Si₃N₄'s was at 100 K.", "cautions": ["Some of these results are doubtful; see the notes after them."], "at_300_k_w_per_m_k": 0.94, "along_x_y_and_z_at_300_k_w_per_m_k": [0.895, 1.02, 0.904], "by_temperature_w_per_m_k": {"100 K": 0.466, "150 K": 0.648, "200 K": 0.776, "250 K": 0.869, "300 K": 0.94, "400 K": 1.04, "500 K": 1.1, "600 K": 1.14}, "notes_on_the_results": {"cautions": ["In this cell, some interpolated modes away from Γ are imaginary, and are left out."]}}, "dielectric_response": {"method": "Perturbation theory in r²SCAN+rVV10 by our DFT code, on a shifted 2×2×2 mesh, with the ions' part from the harmonic modes at Γ. One soft mode can dominate that part in a cell.", "known_error": "These weren't themselves checked against measurements. In 356 oxide cells both constants were a median 2% above those of a method in VASP, whose static constant erred by about 25% against measured oxides. That one was 1.6 to 1.8 times too high for five of nine films with much La or Zr, and only 0.4 to 0.6 of the four highest measured constants, those of Nb₂O₅, SrTa₂O₆, LaLuO₃ and a bismuth borate.", "electronic_dielectric_constant": 2.2, "static_dielectric_constant": 4.11, "mean_born_charges_e": {"Al": 2.79, "O": -1.6, "P": 3.62, "Si": 3.2}}, "run_times": ["r²SCAN+rVV10 relaxation, perturbation theory with a field and Allen–Feldman sums in our DFT code (99 atoms): 1,002 s on 16 vCPUs (Intel Xeon)."]}